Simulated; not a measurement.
{"formula": "K2CeNpN4", "space_group": "P2/m", "property": "magnetic ground state among collinear orders", "method": {"name": "r²SCAN", "program": "dft", "known_error": "On compounds of Ce, Yb and the actinides in our tests, it told rightly whether a magnet has a net moment or is an antiferromagnet in 29 of 41, and gave moments to 30 of 43 that have no magnetic order."}, "notes": ["The moments are spins alone, and a site's is that within a sphere whose radius is about 0.4 of its atom's shortest bond.", "A label such as N1 counts that element's sites, in the structure's order.", "The values with spin–orbit coupling rest on a further run, with no atom moved and the spins started along c. All the others leave it out. A small change in an actinide's spin doesn't show that the coupling matters little.", "A partly filled 5f shell has several states in r²SCAN, and a calculation can end in one that is up to 0.1 eV per atom above the lowest, with another gap and another ranking of the magnetic orders.", "The moments on neptunium are the spins alone, without the orbital moment, which opposes the spin and is usually as large or larger. The real moments on neptunium, and their order, may be quite different, or they may vanish.", "r²SCAN puts the filled 5f levels of neptunium too high and the empty ones too low, so the real gap may be much wider than r²SCAN's.", "With spin–orbit coupling a gap in r²SCAN is usually too narrow, so it needn't be nearer the real one than the gap without."], "caution": "Some of these results are doubtful; see the notes after them.", "values": {"magnetic_order": "antiferromagnetic", "kind_of_order_is_decided_in_this_method": true, "net_moment_μB_per_formula_unit": 0.0, "site_moments_μB": {"Np": [1.09, -1.09], "N1": [0.06, -0.06]}, "with_spin_orbit": {"sizes_of_spin_moments_μB": {"Np": 0.98}}, "without_it_on_the_same_k_points": {"sizes_of_spin_moments_μB": {"Np": 1.09}}, "list_of_orders": [{"order": "the ground state's order (spins opposed in all of the Np–Np pairs at 3.59 Å, none at 6.07 Å and all at 6.64 Å)", "energy_meV_per_magnetic_atom": -5.9}, {"order": "spins opposed in all of the Np–Np pairs at 3.59 Å, none at 6.07 Å and none at 6.64 Å", "energy_meV_per_magnetic_atom": -5.8}, {"order": "spins opposed in all of the Np–Np pairs at 3.59 Å, all at 6.07 Å and none at 6.64 Å", "energy_meV_per_magnetic_atom": -4.3}, {"order": "spins opposed in all of the Np–Np pairs at 3.59 Å, all at 6.07 Å and all at 6.64 Å", "energy_meV_per_magnetic_atom": -4.1}, {"order": "parallel spins", "energy_meV_per_magnetic_atom": 0}]}, "structure": {"cell": {"a": 6.075, "b": 3.593, "c": 6.635, "beta": 107.26}, "sites": [["K", "1a", 0, 0, 0], ["K", "1e", 0.5, 0.5, 0], ["Ce", "1f", 0, 0.5, 0.5], ["Np", "1g", 0.5, 0, 0.5], ["N", "2m", 0.2562, 0, 0.6605], ["N", "2n", 0.2907, 0.5, 0.3359]], "relaxed_in": "r²SCAN", "starting_structure": "a calculated one from the Alexandria database"}, "ground_state": {"method": "r²SCAN", "program": "dft", "energy_above_hull_meV_per_atom": 0}, "notes_on_the_results": {"notes": ["By their coarse meshes of k-points, the list's energies can be several meV off.", "Spins are opposed in all of the Np–Np pairs at 3.59 Å. The spins form alternating (011) layers, 3.1 Å apart.", "This is the lowest state found from ten collinear starts. The list's distances and energies, per Np, are from rougher runs with fewer k-points, on the structure relaxed from parallel spins. With the full k-points, and relaxed only where that promised a gain, this state lies 5.8 meV per Np below parallel spins. Relaxing this order promised next to no gain, so its structure is the one to which the parallel start relaxed. The list leaves out further states, from −1.9 up."]}}